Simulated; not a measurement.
{"formula": "FeMoTe2", "space_group": "P3m1", "property": "magnetic ordering temperature, exchange couplings and magnons", "method": {"name": "r²SCAN linear response, with a classical Monte Carlo", "program": "The DFT code and UppASD 6.0.2", "known_error": "On insulators it came within a fifth of the measured ordering temperature for 10 of 16 in our first test, but within a quarter for only 3 of 11 in a second, where it gave 0.5 to 5 times the measured one."}, "notes": ["These values belong to the calculated collinear order, which may well not be the real one, and another order would have others.", "The spins are turned slightly, with all the electrons free to relax, and the energy is mapped on E = −Σ J e·e over pairs of unit vectors, so a positive J favours parallel spins.", "The response is on a k-mesh of 180 points, with 92 empty bands and a smearing of 0.05 eV.", "The model leaves out anisotropy, which can hold a collinear order against a small gain.", "The Curie–Weiss temperature is much rougher than an ordering temperature, and can have the wrong sign where couplings compete.", "A coupling's neighbours are the number of such pairs that an atom of its first site has, on average.", "With the same couplings, quantum spins S would have mean-field and Curie–Weiss temperatures (S + 1)/S times as large as these classical ones.", "For Cr, Mn, Fe and Ni, r²SCAN's couplings are about 1.1 to 1.7 times too strong (judging by Alaei et al., arXiv:2504.15764). Classical spins order too low, which partly hides that in the temperature.", "The values leave out spin–orbit coupling.", "The remaining notes are on the crystal's structure and ground state.", "r²SCAN's large moments can open a gap in a chalcogenide or pnictide of Fe, Co or Ni that is really a metal, as FeSe is, though a real gap may also be over twice as wide.", "r²SCAN+rVV10 can choose the wrong magnetic order, or give one to a crystal that really has none.", "r²SCAN puts the magnetic metals Cr, Fe and Co too low in energy beside many of their compounds, so this crystal's energy above the hull may be too high."], "caution": "Some of these results are doubtful; see the notes after them.", "structure": {"cell": {"a": 3.934, "c": 6.931}, "sites": [["Fe", "1a", 0, 0, 0], ["Mo", "1b", "1/3", "2/3", 0.117], ["Te", "1a", 0, 0, 0.3609], ["Te", "1c", "2/3", "1/3", 0.8295]], "relaxed_in": "r²SCAN+rVV10", "starting_structure": "a calculated one from the Alexandria database"}, "values": {"neel_temperature_K": null, "mean_field_temperature_K": null, "curie_weiss_temperature_K": -622, "model_keeps_the_order": false, "magnon_bandwidth_meV": null, "mean_spins_within_spheres_μB": {"Fe": 1.4}, "chief_couplings": [{"pair": "Fe–Fe", "distance_Å": 3.93, "neighbours": 4, "spins": "opposed", "J_meV": -33.0}, {"pair": "Fe–Fe", "distance_Å": 3.93, "neighbours": 2, "spins": "parallel", "J_meV": -15.3}, {"pair": "Fe–Fe", "distance_Å": 6.81, "neighbours": 4, "spins": "opposed", "J_meV": -1.1}, {"pair": "Fe–Fe", "distance_Å": 6.81, "neighbours": 2, "spins": "parallel", "J_meV": 0.9}, {"pair": "Fe–Fe", "distance_Å": 6.93, "neighbours": 2, "spins": "parallel", "J_meV": 2.2}]}, "ground_state": {"method": "r²SCAN+rVV10", "program": "dft", "energy_above_hull_meV_per_atom": 174, "magnetic_order": "antiferromagnetic"}, "notes_on_the_results": {"notes": ["With all its spins parallel, the crystal lies 33 meV per spin above this order in r²SCAN+rVV10, which is far less than in the model. So its spins don't follow the model, and none of these values can be relied on.", "In this calculation it is an insulator, with a gap of 0.14 eV. That is judged on a k-mesh, between whose points so narrow a gap may close. The moment on Mo (0.11 μB) counts as induced, and not as a spin.", "All of one atom's couplings add up to: Fe +106 meV. In such a sum each counts as positive where it favours this order. The model fades them out between 7 and 14 Å, and each sum is of the faded ones, though the chief couplings are given whole. Pairs that the crystal's symmetry relates have different couplings in this order, which no Heisenberg model on a rigid lattice would give. One cause may be that the order strains the cell, so that the pairs' lengths differ from those listed by up to 0.06 Å. The couplings are therefore averaged for all but the magnons, and then add up to: Fe +54.1 meV. In the model, parallel spins lie 107 meV per spin above this order, with the structure held.", "Cooled in UppASD, the model ends in a spiral or canted state, 14 meV per spin below this order. That gain is 34.7% of the cooled state's energy. In that state the Fe–Fe pairs at 3.93 Å that are parallel in this order have a mean cosine of −0.50, and the Fe–Fe pairs at 3.93 Å that are opposed in this order have a mean cosine of −0.50.", "In a classical Monte Carlo (UppASD) the cooled state orders at 128 K, against 320 K in mean field. Since that state isn't the collinear order that was calculated, neither of its temperatures is given as a value. Couplings from small turns may not hold so far from the calculated order, so they suggest only that turning some spins would lower it.", "The remaining notes are on the crystal's structure and ground state.", "In its magnetic order, a distortion strains the crystal by up to 0.9% and shifts atoms by up to 0.02 Å, which is averaged out in the structure that is given."]}, "run_times": {"this_property": ["r²SCAN single point (8 atoms, 80 k-points, spin-polarised, light settings): 13 s on 4 vCPUs (AMD EPYC).", "r²SCAN single point with exchange couplings (8 atoms, 180 k-points, spin-polarised): 5.2 min on 16 vCPUs (AMD EPYC).", "UppASD, classical Heisenberg Monte Carlo temperature scan with the model's ground state and spin waves (2 spins and 118 couplings per cell, supercells of some thousands of spins): 33 s on 16 vCPUs (AMD EPYC).", "Together these used 93 vCPU-minutes."]}}